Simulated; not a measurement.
{"formula": "CaMgCuAl", "space_group": "C2/m", "property": "relaxed structure and formation energy", "method": {"name": "r²SCAN", "program": "dft", "known_error": "On alloys and other crystals with few anions or none in our tests, it missed measured formation enthalpies by 0.05 eV per atom and volumes by 1.5% on average. Its competing phases and elements may have used any of our builds. Put on one zero, their energies agreed within 0.13 meV per atom in nine of ten, but about one magnetic run in fifty ended in another state."}, "notes": ["The hull is built from a list of measured and predicted phases of these elements, in the same method. Most of those were relaxed by a learned potential and then loosely by DFT, which in a few left the potential's cell as it was.", "In our tests the cohesive energies of 22 transition metals missed by 0.4 eV per atom on average, and a compound carries its elements' errors in proportion.", "The states at the Fermi level are averaged over about 0.1 eV.", "The formation energy is relative to fcc Ca, hcp Mg, fcc Cu and fcc Al.", "Our list of phases has no other structure of this formula, so none was compared."], "values": {"formation_energy_eV_per_atom": -0.192, "energy_above_hull_meV_per_atom": 64, "cohesive_energy_eV_per_atom": 3.01, "band_gap_eV": 0.0, "states_at_fermi_level_per_eV_per_atom": 0.59, "unenhanced_sommerfeld_coefficient_mJ_per_K2_per_mol_of_atoms": 1.38, "density_g_per_cm3": 3.03, "volume_Å3_per_atom": 21.23, "magnetic_order": "none", "dimensions_of_bonding": 3, "is_polar": false, "nearest_neighbours_Å": {"Cu–Al": 2.51, "Mg–Cu": 2.68, "Ca–Cu": 2.99}, "neighbours": {"Ca": "4 Cu (2 at 2.99 and 2 at 3.08 Å), 4 Al (1 at 3.22, 1 at 3.27 and 2 at 3.29 Å), 5 Mg (2 at 3.44, 2 at 3.45 and 1 at 3.68 Å) and 1 Ca at 3.58 Å", "Mg": "1 Cu at 2.68 Å, 3 Al (2 at 3.04 and 1 at 3.23 Å), 2 Mg at 3.09 Å and 5 Ca (2 at 3.44, 2 at 3.45 and 1 at 3.68 Å)", "Cu": "3 Al (2 at 2.51 and 1 at 2.52 Å), 1 Cu at 2.60 Å, 1 Mg at 2.68 Å and 4 Ca (2 at 2.99 and 2 at 3.08 Å)", "Al": "3 Cu (2 at 2.51 and 1 at 2.52 Å), 3 Mg (2 at 3.04 and 1 at 3.23 Å), 2 Al at 3.06 Å and 4 Ca (1 at 3.22, 1 at 3.27 and 2 at 3.29 Å)"}, "lowest_mixture_of_other_formulas": [{"formula": "CaMg2", "space_group": "P6_3/mmc", "share_of_atoms": 0.375, "formation_energy_eV_per_atom": -0.131, "structure_is_from": "the Materials Project"}, {"formula": "CaCuAl2", "space_group": "Cmcm", "share_of_atoms": 0.25, "formation_energy_eV_per_atom": -0.362, "structure_is_by_analogy": true}, {"formula": "CaCu2Al", "space_group": "P6_3/mmc", "share_of_atoms": 0.188, "formation_energy_eV_per_atom": -0.279, "structure_is_from": "Alexandria"}, {"formula": "CaCu6Al5", "space_group": "Fddd", "share_of_atoms": 0.188, "formation_energy_eV_per_atom": -0.342, "structure_is_by_analogy": true}], "energy_above_that_mixture_meV_per_atom": 64}, "structure": {"cell": {"a": 11.411, "b": 4.15, "c": 7.185, "beta": 86.66}, "sites": [["Ca", "4i", 0.0556, 0, 0.2282], ["Mg", "4i", 0.3435, 0, 0.4337], ["Cu", "4i", 0.3911, 0, 0.0642], ["Al", "4i", 0.2234, 0, 0.8514]], "relaxed_in": "r²SCAN", "before_relaxation": {"source": "a calculated one from the Open Quantum Materials Database", "space_group": "C2/m", "cell": {"a": 11.813, "b": 4.336, "c": 6.373, "beta": 91.88}, "sites": [["Ca", "4i", 0.0557, 0, 0.2405], ["Mg", "4i", 0.3358, 0, 0.4413], ["Cu", "4i", 0.3975, 0, 0.0598], ["Al", "4i", 0.2171, 0, 0.8529]]}}, "notes_on_the_results": {"notes": ["DFT reaches this structure both by itself and after a learned potential has taken the relaxation's first steps. No distortion of lower symmetry was looked for, except any that an order of spins or orbitals brings, so the crystal may be unstable against one.", "No moments survive from a start with parallel spins."]}, "run_times": {"relaxation_and_ground_state": ["The learned potential PET-MAD, first guess at the structure, which DFT may not use (8 atoms): 10 s on 4 vCPUs (AMD EPYC).", "r²SCAN single point, 4 runs (8 atoms): from 9 s (200 k-points, light settings) to 18 s (200 k-points, spin-polarised, light settings) on 4 vCPUs (AMD EPYC), summing to 52 s.", "r²SCAN single point (8 atoms, 576 k-points): 9 s on 16 vCPUs (AMD EPYC).", "r²SCAN relaxation, 2 runs (8 atoms): 17 s (240 k-points, 7 steps) and 23 s (576 k-points, 6 steps) on 16 vCPUs (AMD EPYC).", "r²SCAN relaxation, 2 runs (8 atoms, 96 k-points): 14 s (6 steps) and 14 s (5 steps) on 4 vCPUs (AMD EPYC).", "r²SCAN single point with band energies (8 atoms, 288 k-points, bands at 353 k-points): 15 s on 16 vCPUs (AMD EPYC).", "Together these used 23 vCPU-minutes."]}}